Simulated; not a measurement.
{"formula": "Ta3C2", "space_group": "R-3m", "property": "pair of antisites", "of": {"defect": "C and Ta on each other's sites", "ends_as": "another defect, in which an exchanged atom lies far from the site that it was given", "charge": 0}, "method": {"name": "r²SCAN supercell, relaxed in a fixed cell", "program": "dft", "known_error": "It wasn't checked against measurement; in our tests larger cells changed it by up to 0.52 eV, and may change it by more where the two atoms aren't neighbours or leave their sites."}, "notes": ["Two nearby atoms of unlike elements, from among C and Ta, were exchanged in a supercell of 60 atoms that repeats every 9.4 Å, and all atoms were relaxed in the fixed cell.", "An element's sites are numbered in the order in which the structure lists them.", "The values leave out spin–orbit coupling."], "caution": "Some of these results are doubtful; see the notes after them.", "structure": {"cell": {"a": 3.134, "c": 22.419}, "sites": [["Ta", "3a", 0, 0, 0], ["Ta", "6c", 0, 0, 0.2207], ["C", "6c", 0, 0, 0.3919]], "relaxed_in": "r²SCAN", "starting_structure": "a calculated one from the Alexandria database"}, "values": {"energy_to_exchange_two_nearby_atoms_eV": 12.1}, "ground_state": {"method": "r²SCAN", "program": "dft", "energy_above_hull_meV_per_atom": 3, "magnetic_order": "none"}, "notes_on_the_results": {"notes": ["The cheapest pair that stays exchanged is C–Ta2 (3.82 Å), whose exchange takes 12.10 eV.", "The exchanged Ta ends 1.2 Å and the exchanged C ends 1.9 Å from the site that it was given, so the energy is that of what the swap turns into, and not of a plain pair of antisites. The distances that shorten by 0.4 Å or more, to under 3.6 Å, are 4 Ta–Ta from 3.13 to 2.71 Å, 2 C–Ta from 3.02 to 2.12 Å, 2 C–Ta from 3.13 to 2.15 Å, 2 Ta–Ta from 4.06 to 2.97 Å, 1 Ta–Ta from 4.06 to 3.14 Å, 1 C–Ta from 4.35 to 2.37 Å and 3 more, which may include new bonds. In all, 1 C and 2 Ta move by 0.7 to 1.9 Å.", "The final run's finer k-points lowered the swap's energy by 0.09 eV, which is included. A learned potential (PET-OMat) gave DFT its first guesses. It also pushed the atoms around this pair to look for other minima, and the lowest that it reached in that way led DFT to the form that counts. Also relaxed: C–Ta2 (3.84 Å) from a pushed guess, 0.13 eV higher. C–Ta1 (2.24 Å), C–Ta2 (2.18 Å) and C–Ta2 (4.06 Å) don't count, since on relaxing one of the two atoms goes back to its own site. But the exchange of C–Ta2 (4.06 Å) then leaves another defect, with an atom of C 2.4 Å from the nearest C site. That takes only about 1.8 eV, on the relaxation's k-points and with no further check, so the crystal may disorder more easily than its swap suggests. A further pair was relaxed only with that potential, which puts C–Ta1 (3.85 Å) higher, though it can misrank them."]}, "run_times": {"this_property": ["The learned potential PET-OMat, relaxations of a supercell with an antisite pair, 2 runs (60 atoms): 22 s (2 defect positions) and 63 s (4 defect positions) on 16 vCPUs (AMD EPYC).", "r²SCAN relaxation in a fixed cell, 6 runs (60 atoms, 3×3×3 k-mesh): from 73 s (6 steps) to 5.9 min (20 steps) on 16 vCPUs (Intel Xeon), summing to 19 min.", "r²SCAN single point, 13 runs: from 23 s (5 atoms, 2,304 k-points) to 4.3 min (60 atoms, 3×3×3 k-mesh, spin-polarised) on 16 vCPUs (Intel Xeon), summing to 30 min.", "r²SCAN single point (5 atoms, 324 k-points): 8 s on 4 vCPUs (Intel Xeon).", "Together these used 13 vCPU-hours.", "Its runs, timed or not, include those on the perfect crystal."]}}